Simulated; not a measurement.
{"formula": "Y6Al2C", "space_group": "Fm-3m", "property": "orbital make-up of the electronic states", "method": {"name": "r²SCAN, with Löwdin's projections of the states", "program": "our DFT code", "known_error": "In our tests on 61 crystals, our DFT code and VASP agreed within 0.05 eV on a centre and 1 point on a share nine times in ten, but another choice of orbitals often changes a share by 10 to 60% of itself, and typically moves a centre by 0.1 eV, or by 0.3 for an early metal's d and 0.7 for a metal's p."}, "notes": ["Our DFT code projects the states on free atoms' orbitals, made orthogonal by Löwdin's method, and our own script averages over energy, so counts and shares are approximate.", "A shell's centre is the mean energy of the middle 80% of its filled states, over all its element's atoms, and its marks are the means around their 10% and 90% points. Its count includes its share of the bonds, so a formally empty shell has one too.", "Energies are from the Fermi level, and states are counted down to −17 eV. A shell may have gaps between its marks, so its centre is a mean and needn't be a level. Weight in a distant band can pull a mark far out, and the centre too.", "Densities of states are of both spins, and are converged to about 5%, except beside narrow peaks and in dips. Those at the Fermi level are averaged over about 0.1 eV, so beside a steep edge they take in its tail.", "The rest of the states lies in shells that aren't named, such as most elements' outer s, or in no orbital, as between the atoms. Most metals' empty p shells aren't projected on, so their neighbours' counts and shares take in part of that weight.", "The d shell of Y is wide enough to take in part of the neighbours' states, so its weight in the filled states and at the Fermi level can be too high."], "structure": {"cell": {"a": 9.706}, "sites": [["Y", "24e", 0.2458, 0, 0], ["Al", "8c", 0.25, 0.25, 0.25], ["C", "4a", 0, 0, 0]], "relaxed_in": "r²SCAN", "starting_structure": "a calculated one from the Alexandria database"}, "values": {"filled_shells": {"Y 4d": {"electrons_per_atom": 2.0, "centre_eV": -1.75, "lower_mark_eV": -4.8, "upper_mark_eV": -0.3}, "Al 3p": {"electrons_per_atom": 2.6, "centre_eV": -1.61, "lower_mark_eV": -3.1, "upper_mark_eV": -1.0}, "C 2p": {"electrons_per_atom": 3.3, "centre_eV": -2.87, "lower_mark_eV": -3.6, "upper_mark_eV": -1.5}}, "states_at_the_fermi_level_per_eV_per_atom": 0.76, "mean_states_per_eV_per_atom_in_ranges_from_the_fermi_level": {"−1.5 to 0 eV": 0.73, "−0.3 to 0 eV": 0.52, "0 to 0.3 eV": 0.7, "0 to 1.5 eV": 0.89}, "shares_at_the_fermi_level_percent": {"Y 4d": 93, "Al 3p": 1, "the rest": 5}, "states_at_the_fermi_level_per_eV_per_atom_of_its_element": {"Y 4d": 1.06, "Al 3p": 0.051, "C 2p": 0.012}}, "ground_state": {"method": "r²SCAN", "program": "our DFT code", "energy_above_hull_meV_per_atom": 30, "magnetic_order": "none"}, "notes_on_the_results": {"notes": ["Within 1.5 eV of the Fermi level the density of states, per eV and atom and averaged over about 0.1 eV, is highest (1.89) at −1.10 eV. It stays above half of that from −1.23 to −0.88 eV. Within 1.5 eV of the Fermi level it is lowest (0.23) at −0.50 eV."]}, "run_times": {"this_property": ["Our DFT code, r²SCAN single point with density of states (9 atoms, 7×7×7 k-mesh, 12×12×12 k-mesh for the density of states): 29 s on 4 vCPUs (AMD EPYC)."]}}